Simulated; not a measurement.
{"formula": "BaP4O11", "space_group": "P2_1/c", "property": "Bader charges", "method": {"name": "r²SCAN, with Bader's analysis of the density", "program": "our DFT code", "known_error": "In our tests on over 100 crystals, our DFT code's and VASP's mean charges of an element differed by 0.01 e in the median, and by about 0.3 e at most, in perchlorates, where our DFT code's match a calculation with all the electrons."}, "notes": ["Sites are numbered by element in the order of the structure's list, and are given only where an element's atoms differ by 0.05 e or more.", "A Bader charge is not an oxidation state: in a salt it's usually smaller, and in an alloy it also counts how the atoms share the space.", "Our own script averages the atoms' charges, and gives any maximum of the density on a bond between two like atoms of a non-metal or metalloid to those atoms.", "The remaining notes are on the crystal's structure and ground state.", "The gap in r²SCAN is typically 20 to 30% too narrow, by our tests."], "caution": "The crystal's structure or ground state is in some doubt; see the notes after the results.", "structure": {"cell": {"a": 6.559, "b": 21.686, "c": 8.434, "beta": 110.11}, "sites": [["Ba", "4e", -0.0434, 0.1088, 0.352], ["P", "4e", 0.3374, 0.0648, 0.8076], ["P", "4e", 0.4169, 0.683, 0.5939], ["P", "4e", 0.4518, 0.6956, 0.9581], ["P", "4e", 0.3555, 0.0342, 0.1522], ["O", "4e", 0.1773, 0.0509, 0.642], ["O", "4e", 0.2191, 0.6582, 0.47], ["O", "4e", 0.2505, 0.6813, -0.0085], ["O", "4e", 0.1763, 0.0369, 0.2183], ["O", "4e", 0.2493, 0.0427, -0.0519], ["O", "4e", 0.3848, 0.7097, 0.7555], ["O", "4e", 0.4457, 0.5721, 0.2862], ["O", "4e", 0.3528, 0.1566, 0.4882], ["O", "4e", 0.384, 0.1362, 0.84], ["O", "4e", 0.4283, 0.5385, 0.656], ["O", "4e", 0.5331, 0.735, 0.5279]], "relaxed_in": "r²SCAN", "starting_structure": "a calculated one from the Materials Project"}, "values": {"mean_charges_e": {"Ba": 1.77, "P": 3.87, "O": -1.57}, "charges_of_unlike_sites_e": {"O1": -1.53, "O2": -1.53, "O3": -1.55, "O4": -1.53, "O5": -1.6, "O6": -1.6, "O7": -1.56, "O8": -1.55, "O9": -1.6, "O10": -1.6, "O11": -1.59}, "mean_basin_volumes_Å3": {"Ba": 26.6, "P": 3.0, "O": 17.8}}, "ground_state": {"method": "r²SCAN", "program": "our DFT code", "energy_above_hull_meV_per_atom": 14, "magnetic_order": "none"}, "notes_on_the_results": {"notes": ["The basins leave out 17% of the cell, where the density is under 0.001 electrons per bohr³.", "The remaining notes are on the crystal's structure and ground state.", "The crystal's relaxation moved far from the starting structure.", "Another structure of this formula, one from the Materials Project in space group P2_1/c too but with its atoms arranged differently, lies 9 meV per atom below the crystal."]}, "run_times": {"this_property": ["Our DFT code, r²SCAN single point with Bader charges (64 atoms, 48 k-points): 1.7 min on 16 vCPUs (Intel Xeon)."]}}